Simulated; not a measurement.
{"molecule": "SH(OMe)", "what": "The cross section and rate for the ionisation of hydrido(methoxo)sulfur by electrons, with its polarisability, in the gas", "formula": "CH4OS", "ligands": {"OMe": "methoxo"}, "about": "Each species is calculated as one molecule in vacuum, in its lowest form found. Molecules are chosen to fill series, and some have never been made.", "series": ["The ions of MH(OMe), in the gas", "The ions of SHX, in the gas", "The ions of SH₂₋ₙ(OMe)ₙ, in the gas"], "method": {"structure": "The lowest form found of the neutral, a singlet, from starts that the learned potential OrbMol-v2 proposed. It was relaxed in ωB97X-D3(BJ), in PySCF.", "cross_section": "The binary-encounter-Bethe (BEB) model of Kim and Rudd (Phys. Rev. A 50, 3954), a formula with no fitted constant, on the binding and kinetic energies of Hartree–Fock orbitals from PySCF 2.15.1. Those are in def2-TZVP. The level with the largest share (95%) of the orbital that ωB97X-D3(BJ)'s ion lacks is moved to ωB97M-V's vertical ionisation energy, as is any that lies above that, and the others keep Hartree–Fock's energies, which are often too deep. The rates depend strongly on those levels, so they're rougher than the peak. It's the total over all the ions that a collision gives, but leaves out excitation followed by autoionisation. Orbitals of like energies are listed together. Atoms beyond Ne have that basis uncontracted, and SBKJC core potentials, after Huo and Kim (Chem. Phys. Lett. 319, 576). Ionisation from those cores is left out.", "on_G₀W₀'s_levels": "The same sum, on ωB97X-D3(BJ)'s orbitals in that basis, with their binding energies from PySCF's G₀W₀ (density-fitted, by analytic continuation), and with no level moved. Each estimates a band of the photoelectron spectrum, without spin–orbit coupling, though beyond about 20 eV a real band often breaks up into satellites. Levels that DFT puts deeper than 40 eV only keep DFT's energies, and are marked so. A level's make-up is Löwdin's, in the free atoms' orbitals.", "dipole_and_polarisability": "ωB97M-V without its VV10 term, in PySCF, with all electrons in x2c-TZVPPall and diffuse functions. The polarisability is the electronic part alone, from the dipole in small static fields."}, "checks_against_measurements": ["On 13 measured peak cross sections of main-group molecules (etchants, CO2 and halides of Si, Ga, Ge and Sn), BEB on Hartree–Fock's levels is off by a mean of 1.54 Å² (20.6%), and it misses the limits that were set beforehand (20% in values, 50% in their differences, and 85% of those with the right sign). Its mean signed error is -9.8%, and its largest is 3.71 Å². Its differences between related molecules are 38% off, and 10 of the 11 that are clearly not zero have the right sign. On those 13, BEB on G₀W₀'s levels is off by 22.7%, and misses the limits too. On 7 more (alcohols, oxides of nitrogen and C2H2), which are too few to judge, the two are off by 12.5% and 20.6%, or 16.1% and 19.5% with a rough value for SiMe4.", "The rates, and the cross sections away from the peak, aren't checked.", "On 240 measured photoelectron bands up to 20 eV, of 50 small closed-shell molecules with no metal (matched in order), G₀W₀ is off by a mean of 0.24 eV (1.6%) and at most 1.0 eV, which passes the limit of 3% that was set beforehand. On 58 measured first bands of closed shells, many with heavy atoms, G₀W₀ is off by a mean of 0.15 eV (1.3%) and at most 0.5 eV, which passes the limit of 3% that was set beforehand. Radicals' aren't checked.", "On 16 measured polarisabilities (of hydrides, halides, three metallocenes and OsO4), ωB97M-V is off by a mean of 0.31 Å³ (3.6%), which passes the limit of 6% that was set beforehand, as do its trends. It had no case like this one, so this counts as unchecked."], "vertical_ionisation_energy_eV": {"ωB97M-V": 9.58, "PBE0-D3(BJ)": 9.47, "r²SCAN-D4": 9.4, "B2GP-PLYP-D3(BJ)": 9.5, "CCSD(T)": 9.61}, "Hartree–Fock_orbitals_[binding_eV,kinetic_eV,electrons]": [[9.9, 25.3, 2, "moved to the ionisation energy"], [12.1, 44.7, 2], [13.8, 41.8, 2], [14.7, 29.6, 2], [17.3, 44.4, 2], [17.5, 35.1, 2], [18.3, 36.0, 2], [24.2, 34.4, 2], [26.9, 29.3, 2], [37.9, 65.4, 2], [307.1, 436.0, 2], [560.4, 794.5, 2]], "BEB_cross_section_Å²": {"10 eV": 0.0687, "12 eV": 0.413, "15 eV": 1.15, "20 eV": 2.72, "30 eV": 5.23, "50 eV": 7.42, "70 eV": 7.94, "100 eV": 7.79, "200 eV": 6.24, "500 eV": 3.68, "1000 eV": 2.24}, "its_peak": {"eV": 76, "Å²": 7.96}, "BEB_rate_coefficient_for_Maxwellian_electrons_m³_per_s": {"kT = 2 eV": {"value": 2.1e-16, "with_the_methods'_highest_and_lowest_ionisation_energies": [2.1e-16, 2.4e-16]}, "kT = 3 eV": {"value": 1.6e-15, "with_the_methods'_highest_and_lowest_ionisation_energies": [1.6e-15, 1.7e-15]}, "kT = 5 eV": {"value": 1e-14, "with_the_methods'_highest_and_lowest_ionisation_energies": [1e-14, 1.1e-14]}, "kT = 10 eV": {"value": 5.3e-14, "with_the_methods'_highest_and_lowest_ionisation_energies": [5.3e-14, 5.4e-14]}}, "on_G₀W₀'s_levels": {"G₀W₀_levels_[binding_eV,kinetic_eV,electrons,make-up]": [[9.6, 27.7, 2, "86% S 3p"], [11.1, 51.0, 2, "59% O 2p"], [12.9, 43.6, 2, "38% O 2p"], [14.0, 27.9, 2, "35% S 3p, 24% H 1s"], [16.0, 41.3, 2, "39% O 2p, 33% C 2p"], [16.3, 33.7, 2, "39% C 2p, 27% O 2p"], [17.1, 36.4, 2, "33% O 2p, 21% C 2p"], [21.6, 36.8, 2, "30% H 1s, 21% S 3s"], [24.0, 29.4, 2, "37% S 3s, 22% O 2p"], [32.3, 64.6, 2, "62% O 2s"], [281.0, 435.6, 2, "99% C 1s", "DFT's"], [523.9, 793.9, 2, "100% O 1s", "DFT's"]], "BEB_cross_section_Å²": {"10 eV": 0.0568, "12 eV": 0.45, "15 eV": 1.31, "20 eV": 3.12, "30 eV": 5.89, "50 eV": 8.21, "70 eV": 8.73, "100 eV": 8.52, "200 eV": 6.79, "500 eV": 3.99, "1000 eV": 2.42}, "its_peak": {"eV": 75, "Å²": 8.74}, "BEB_rate_coefficient_for_Maxwellian_electrons_m³_per_s": {"kT = 2 eV": 2.3e-16, "kT = 3 eV": 1.8e-15, "kT = 5 eV": 1.2e-14, "kT = 10 eV": 6e-14}, "agreement": "Its first level, at 9.63 eV, is 1% above ωB97M-V's vertical ionisation energy. Its peak is 10% above that on Hartree–Fock's levels, and its rate at kT = 3 eV is 11% above theirs."}, "in_ωB97M-V": {"dipole_moment_D": 1.67, "mean_polarisability_Å³": 6.15}, "atoms_in_ωB97X-D3(BJ)_Å": "S 0.000 0.000 0.000; H -0.367 1.289 0.144; C 1.486 0.491 -2.056; O 0.222 -0.016 -1.632; H 1.560 1.565 -1.851; H 1.539 0.318 -3.132; H 2.306 -0.029 -1.552", "run_times": ["ωB97X-D3(BJ) relaxations of a neutral species, with its vibrations, and its single points in four functionals and with spin–orbit coupling, and its ions at that structure, its Hartree–Fock orbitals and its dipole in small fields, in PySCF (7 atoms): 174 s on 4 vCPUs (Intel Xeon).", "ωB97X-D3(BJ) single points of a neutral and its cation, with the neutral's Hartree–Fock orbitals and G0W0 levels, in PySCF (7 atoms): 24 s on 4 vCPUs (AMD EPYC)."]}